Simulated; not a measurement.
{"formula": "FrPbF5", "space_group": "Imma", "property": "refractive index and optical absorption", "method": {"name": "r²SCAN by independent particles, moved to HSE06's gap, without excitons, local fields, phonons or spin–orbit coupling", "program": "dft", "known_error": "In our tests on 54 crystals with direct gaps over 1.2 eV, it missed the refractive index measured below the gap by 3% on average, while Abbe numbers were about a quarter too high, and absorption near the edge was often only half the measured."}, "notes": ["If p, d or f levels of Pb form a band edge, spin–orbit coupling mixes them, which can brighten a weak or forbidden transition, though not one that parity forbids, and can shrink the spread between polarisations.", "The onsets share the error of HSE06's gap. In our tests on ten halides of Tl or Pb, HSE06 without spin–orbit coupling missed the measured gap by 0.3 eV on average, either way.", "The remaining notes are on the crystal's structure and ground state.", "Nearly all the compounds of Fr from which the hull is built are copies of like elements' compounds, so a missing competing phase is likelier than usual.", "The gap of a halide in r²SCAN is typically 25 to 35% too narrow, by our tests.", "With spin–orbit coupling a gap in r²SCAN is usually too narrow, so it needn't be nearer the real one than the gap without."], "caution": "Some of these results are doubtful; see the notes after them.", "values": {"refractive_index_at_long_wavelengths": 1.52, "electronic_permittivity": 2.3, "refractive_index_at_589_nm": 1.54, "refractive_index_at_589_nm_by_polarisation": {"along a": 1.5, "along b": 1.55, "along c": 1.55}, "birefringence_at_long_wavelengths": 0.044, "birefringence_at_589_nm": 0.049, "abbe_number": 39, "onset_of_direct_absorption_at_1_per_μm_eV": 5.16, "onset_above_band_gap_eV": 0.53, "onset_of_direct_absorption_at_10_per_μm_eV": 5.6, "direct_absorption_at_589_nm_per_μm": 0, "efficiency_of_an_ideal_solar_cell_0.5_μm_thick_by_direct_absorption_percent": 0.0}, "structure": {"cell": {"a": 8.531, "b": 8.691, "c": 8.57}, "sites": [["Fr", "4e", 0, 0.25, 0.7217], ["Pb", "4c", 0.25, 0.25, 0.25], ["F", "4e", 0, 0.25, 0.3089], ["F", "8g", 0.25, 0.0155, 0.25], ["F", "8i", 0.2068, 0.25, 0.0165]], "relaxed_in": "r²SCAN", "starting_structure": "a guess, made by putting other elements into another crystal's structure, with its cell estimated from like compounds, by learned potentials and a fit to DFT's volumes"}, "ground_state": {"method": "r²SCAN", "program": "dft", "energy_above_hull_meV_per_atom": 0, "magnetic_order": "none"}, "notes_on_the_results": {"notes": ["Every transition is moved up by 1.05 eV, which makes the least direct gap 4.63 eV, as in HSE06. That is also its band gap.", "The transition across r²SCAN's least direct gap, at Γ, is forbidden or nearly so: its Kane energy 2|p|²/m is under 0.01 eV. The first transition at that point whose mean Kane energy is 1 eV or more lies 0.55 eV higher.", "Direct absorption that is under 1 per μm, but can still matter in a thick piece, begins at the least direct gap of 4.63 eV.", "Some polarisation reaches 1 per μm at 5.15 eV, and at 5.25 eV all of them do, a spread of 0.10 eV. By axis, it is first reached at 5.15 eV along a, 5.25 eV along b and 5.23 eV along c.", "Up to 12 eV, the mean ε₂, smoothed by 0.1 eV, has peaks of 1.6 at 6.6 eV and 1.6 at 8.0 eV.", "Spin–orbit coupling, which is left out, narrows the least direct gap by 0.29 eV, and may move the onsets by as much.", "The remaining notes are on the crystal's structure and ground state.", "The crystal's relaxation began in space group C2/c with 14 atoms in the primitive cell, and ended within 0.03 Å of the higher symmetry of space group Imma."]}, "run_times": {"this_property": ["HSE06 single point with band energies (14 atoms, 3×3×3 k-mesh, bands at 5 k-points): 19 s on 16 vCPUs (Intel Xeon).", "r²SCAN single point with independent-particle optics, 2 runs (14 atoms, 60 k-points): 42 s (1 k-point for the optics, 31 empty bands) and 13 min (60 empty bands, k·p interpolation between the k-points) on 4 vCPUs (Intel Xeon).", "Together these used 59 vCPU-minutes."]}}